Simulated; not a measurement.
{"formula": "BP", "crystal": "BP", "space_group": "F-43m", "property": "how much a point defect lowers the lattice thermal conductivity", "of": {"defect": "Sn on P's site", "site": "4c (0.25, 0.25, 0.25)", "charge": -1, "unpaired_electrons": 0, "guest's_distance_from_that_site_in_r²SCAN_Å": 0.0, "masses_amu": {"Sn": 118.7, "P": 31.0}, "1e20_per_cm3_as_percent_of_the_atoms": 0.12}, "series": ["Defects on P's site in BP, at a charge of −1, as scatterers of heat", "Sn on P's site in BP, at each charge, as a scatterer of heat", "Sn on P's site in different crystals, at a charge of −1, as a scatterer of heat"], "method": {"programs": "VASP 6.6.1 for the forces, phono3py 4.13 for three-phonon scattering and the Boltzmann equation, FourPhonon 1.3 for four-phonon scattering, and our own scripts for the sum over the three lowest branches, isotope scattering (by Tamura's formula), relaxations, force constants and T-matrix", "steps": ["The defect's spin and starting structure were taken from a separate search of ours in VASP, among several structures. By that search's energies in r²SCAN, set against HSE06's band edges, this is its stable charge for Fermi levels from 0.69 to 1.96 eV above the valence-band top, in a gap of 1.96 eV.", "It was relaxed in r²SCAN in supercells of 64 and 216 sites, and from r²SCAN's structure in HSE06 and in PBEsol in 64, each at that method's own lattice constants, in a uniform background charge. Since one k-point can distort a defect in the small supercell, r²SCAN relaxed it there with 4 symmetric ones, and the force that one alone then leaves was taken out of the other two methods' relaxations. Its distances and stretching constants are given for the large supercell in r²SCAN, and for the small one in the other two.", "In each of those, force constants were calculated for the guest and its first neighbours, and for any far-moved or spin-bearing atoms and their neighbours, by moves of ±0.02 Å, with symmetry used for equivalent atoms. In r²SCAN's small supercell that was done for the nearest 17 atoms, out to about the second neighbours, and every method takes the outer ones' part from there. HSE06 and PBEsol take the change from the small supercell to the large one from r²SCAN. Further out, to about 9 Å, the change in the force constants comes from the defect's strain and the pure crystal's third-order constants.", "Each phonon's rate of scattering is the T-matrix's, which holds to all orders for one defect in an endless crystal (after Mingo and others, 2010). It's averaged over the defect's orientations, multiplied by the concentration, and added to the phonon's other rates. A rate that is given for a frequency is a weighted mean over the phonons within about 12% of it, each scaled to it as the fourth power (or within about 20% and as the square, for the pure crystal's). So near a sharp resonance it can be far from the rate at that very frequency. Mass and bonds interfere, so their separate parts don't add up to the whole. A resonance here is a frequency at which one scattering channel's phase shift rises through an odd multiple of π/2, where that channel scatters as strongly as it can. It may be sharp or very broad, and is counted only if the shift goes on by at least 0.1π before it falls back. The shifts are found with the crystal's spectrum smoothed over about 0.2% of its highest frequency, so a resonance that needs a sharper feature of that spectrum, such as a flat band's edge, isn't counted. In 200 tests on coarser grids of frequencies and wavevectors, 96% gave the same result within 3%. In the others the lowest resonance moved by up to 60%, or was found on only one grid.", "The pure crystal was relaxed in each method, at 0 K and with no thermal expansion. HSE06's was relaxed in r²SCAN with the hybrid's change in the forces and stress added, as found in a supercell of 64 atoms.", "Its harmonic force constants come from moving each atom by ±0.02 Å, in r²SCAN in a supercell of 216 atoms. HSE06's and PBEsol's are those, plus the method's own difference from r²SCAN in 64 atoms. Each supercell has one k-point, away from Γ, and a cutoff of 420 eV. The dipoles' long-range part has VASP's Born charges in PBEsol, and the electronic permittivity in r²SCAN from our DFT code.", "Its third- and fourth-order constants were fitted to the forces in small, randomly shaken supercells, in r²SCAN and in PBEsol. HSE06 has no fit of its own. It takes r²SCAN's, with the third order multiplied by 1.04, the ratio of the two methods' cubic forces in one shaken supercell.", "The conductivity is the lattice's alone, with three-phonon, four-phonon and natural isotope scattering, and is a mean over directions unless one is named. Relaxation times were summed over a mesh of 29,791 wavevectors, except in the three lowest branches, which our own script summed over 6,000 distinct ones that crowd towards Γ. There the three- and four-phonon rates are interpolated, with the three-phonon ones near Γ calculated on meshes two and four times as fine. For longer waves than were calculated, both are taken to fall as the square of the frequency. What the full solution of the Boltzmann equation adds to the relaxation times' result was taken from a mesh of 9,261 wavevectors, and the tunnelling between branches was added."], "known_error": "This method missed our pass mark against measurements at 300 K. For 11 impurities that give few free carriers, r²SCAN's added thermal resistivity is typically off by a factor of 1.6, either way, where the mark was 1.5. The worst three are off by 2.5 to 3, and the conductivity itself typically by 22%. Of 21 pairs of their samples that differ clearly, 15 are in the right order. A twelfth impurity gave no result. It's much worse for dopants that give free carriers. For five in Si, 3C-SiC and GaN, the measured added resistivity is typically four times r²SCAN's, and can be far more, probably because the carriers' own scattering is left out. So these values aren't those of a crystal with that many free carriers. The change in the force constants is cut off beyond the nearest atoms, in every method alike. Against r²SCAN's own forces for a frozen sound wave, on ten dopants, that put the bonds' part of the scattering off by about 10% in the middle of the acoustic band, and by a typical factor of 1.5 (2.7 at worst) at the lowest frequencies tested, either way. Against published calculations of 12 defects, r²SCAN's added resistivity is within 40% for nine. For three shallow dopants it's about two to four times smaller than theirs, which we haven't explained."}, "results": {"r²SCAN": {"mean_conductivity_at_300_K_without_free_carriers_W_per_m_K": {"pure": 452, "1e17 per cm³": 445, "1e18 per cm³": 406, "1e19 per cm³": 296, "1e20 per cm³": 143, "1e21 per cm³": 46.8}, "defects_per_cm3_that_lower_it_by": {"a tenth": 9.8e+17, "half": 2.9e+19}, "with_1e20_defects_per_cm3": {"fall_at_300_K_percent": 68, "added_thermal_resistivity_at_300_K_m_K_per_kW": 4.8, "conductivity_at_300_K_with_part_of_the_scattering_W_per_m_K": {"the change of mass alone": 144, "the change of the bonds alone": 342}, "other_conductivities_W_per_m_K": {"at 200 K": {"pure": 903, "with_defects": 217}, "at 400 K": {"pure": 297, "with_defects": 110}, "at 600 K": {"pure": 177, "with_defects": 79.3}, "with boundaries that limit free paths to 20 nm, at 300 K": {"pure": 34.1, "with_defects": 27.1}, "with boundaries that limit free paths to 100 nm, at 300 K": {"pure": 105, "with_defects": 58.7}, "with boundaries that limit free paths to 1000 nm, at 300 K": {"pure": 272, "with_defects": 91.4}}, "below_which_half_of_the_heat_is_carried_by_relaxation_times_at_300_K": {"frequency_THz": {"pure": 5.7}, "free_path_nm": {"pure": 540}}, "mean_scattering_rates_of_phonons_at_300_K_per_ns": {"1.5 THz": {"by_the_defects": 0.35, "by_their_mass_alone": 0.32, "by_their_bonds_alone": 0.0066, "in_the_pure_crystal": 2.3}, "2 THz": {"by_the_defects": 1.4, "by_their_mass_alone": 1.2, "by_their_bonds_alone": 0.02, "in_the_pure_crystal": 4.8}, "3 THz": {"by_the_defects": 15, "by_their_mass_alone": 10, "by_their_bonds_alone": 0.11, "in_the_pure_crystal": 7.2}, "4 THz": {"by_the_defects": 290, "by_their_mass_alone": 91, "by_their_bonds_alone": 0.41, "in_the_pure_crystal": 6.8}, "6 THz": {"by_the_defects": 94, "by_their_mass_alone": 180, "by_their_bonds_alone": 6.6, "in_the_pure_crystal": 15}, "8 THz": {"by_the_defects": 88, "by_their_mass_alone": 80, "by_their_bonds_alone": 44, "in_the_pure_crystal": 36}}}, "lowest_resonance": {"frequency_THz": 4.5}, "the_guest's_neighbours": [{"to": "4 B", "distance_Å": 2.17, "stretching_constant_eV_per_Å2": 10.6}], "P's_neighbours_in_the_pure_crystal": [{"to": "4 B", "distance_Å": 1.96, "stretching_constant_eV_per_Å2": 9.3}], "principal_stiffnesses_against_moving_that_atom_alone_eV_per_Å2": {"Sn": [21.0, 21.0, 21.0], "P in the pure crystal": [23.3, 23.3, 23.3]}}, "HSE06": {"mean_conductivity_at_300_K_without_free_carriers_W_per_m_K": {"pure": 513, "1e17 per cm³": 506, "1e18 per cm³": 462, "1e19 per cm³": 334, "1e20 per cm³": 155, "1e21 per cm³": 50.6}, "defects_per_cm3_that_lower_it_by": {"a tenth": 1e+18, "half": 2.7e+19}, "with_1e20_defects_per_cm3": {"fall_at_300_K_percent": 70, "added_thermal_resistivity_at_300_K_m_K_per_kW": 4.5, "conductivity_at_300_K_with_part_of_the_scattering_W_per_m_K": {"the change of mass alone": 157, "the change of the bonds alone": 373}, "other_conductivities_W_per_m_K": {"at 200 K": {"pure": 1010, "with_defects": 234}, "at 400 K": {"pure": 339, "with_defects": 121}, "at 600 K": {"pure": 202, "with_defects": 87.6}, "with boundaries that limit free paths to 20 nm, at 300 K": {"pure": 35.3, "with_defects": 28.0}, "with boundaries that limit free paths to 100 nm, at 300 K": {"pure": 112, "with_defects": 61.8}, "with boundaries that limit free paths to 1000 nm, at 300 K": {"pure": 305, "with_defects": 97.6}}, "below_which_half_of_the_heat_is_carried_by_relaxation_times_at_300_K": {"frequency_THz": {"pure": 5.9}, "free_path_nm": {"pure": 550}}, "mean_scattering_rates_of_phonons_at_300_K_per_ns": {"1.5 THz": {"by_the_defects": 0.35, "by_their_mass_alone": 0.31, "by_their_bonds_alone": 0.0073, "in_the_pure_crystal": 2.2}, "2 THz": {"by_the_defects": 1.4, "by_their_mass_alone": 1.2, "by_their_bonds_alone": 0.023, "in_the_pure_crystal": 4.2}, "3 THz": {"by_the_defects": 15, "by_their_mass_alone": 9.9, "by_their_bonds_alone": 0.12, "in_the_pure_crystal": 6.2}, "4 THz": {"by_the_defects": 300, "by_their_mass_alone": 88, "by_their_bonds_alone": 0.44, "in_the_pure_crystal": 6.6}, "6 THz": {"by_the_defects": 92, "by_their_mass_alone": 180, "by_their_bonds_alone": 7.2, "in_the_pure_crystal": 12}, "8 THz": {"by_the_defects": 89, "by_their_mass_alone": 80, "by_their_bonds_alone": 46, "in_the_pure_crystal": 32}}}, "lowest_resonance": {"frequency_THz": 4.4}, "the_guest's_neighbours": [{"to": "4 B", "distance_Å": 2.16, "stretching_constant_eV_per_Å2": 11.4}], "P's_neighbours_in_the_pure_crystal": [{"to": "4 B", "distance_Å": 1.96, "stretching_constant_eV_per_Å2": 10.1}], "principal_stiffnesses_against_moving_that_atom_alone_eV_per_Å2": {"Sn": [21.4, 21.4, 21.4], "P in the pure crystal": [24.1, 24.1, 24.1]}}, "PBEsol": {"mean_conductivity_at_300_K_without_free_carriers_W_per_m_K": {"pure": 475, "1e17 per cm³": 468, "1e18 per cm³": 427, "1e19 per cm³": 308, "1e20 per cm³": 145, "1e21 per cm³": 48.1}, "defects_per_cm3_that_lower_it_by": {"a tenth": 9.8e+17, "half": 2.7e+19}, "with_1e20_defects_per_cm3": {"fall_at_300_K_percent": 69, "added_thermal_resistivity_at_300_K_m_K_per_kW": 4.8, "conductivity_at_300_K_with_part_of_the_scattering_W_per_m_K": {"the change of mass alone": 147, "the change of the bonds alone": 347}, "other_conductivities_W_per_m_K": {"at 200 K": {"pure": 938, "with_defects": 222}, "at 400 K": {"pure": 314, "with_defects": 112}, "at 600 K": {"pure": 187, "with_defects": 80.8}, "with boundaries that limit free paths to 20 nm, at 300 K": {"pure": 33.5, "with_defects": 26.6}, "with boundaries that limit free paths to 100 nm, at 300 K": {"pure": 104, "with_defects": 58.1}, "with boundaries that limit free paths to 1000 nm, at 300 K": {"pure": 280, "with_defects": 91.5}}, "below_which_half_of_the_heat_is_carried_by_relaxation_times_at_300_K": {"frequency_THz": {"pure": 5.5}, "free_path_nm": {"pure": 600}}, "mean_scattering_rates_of_phonons_at_300_K_per_ns": {"1.5 THz": {"by_the_defects": 0.4, "by_their_mass_alone": 0.36, "by_their_bonds_alone": 0.0087, "in_the_pure_crystal": 2.5}, "2 THz": {"by_the_defects": 1.6, "by_their_mass_alone": 1.4, "by_their_bonds_alone": 0.027, "in_the_pure_crystal": 4.5}, "3 THz": {"by_the_defects": 21, "by_their_mass_alone": 13, "by_their_bonds_alone": 0.14, "in_the_pure_crystal": 5.9}, "4 THz": {"by_the_defects": 450, "by_their_mass_alone": 130, "by_their_bonds_alone": 0.56, "in_the_pure_crystal": 6.4}, "6 THz": {"by_the_defects": 73, "by_their_mass_alone": 120, "by_their_bonds_alone": 13, "in_the_pure_crystal": 13}, "8 THz": {"by_the_defects": 85, "by_their_mass_alone": 72, "by_their_bonds_alone": 51, "in_the_pure_crystal": 41}}}, "lowest_resonance": {"frequency_THz": 4.2}, "the_guest's_neighbours": [{"to": "4 B", "distance_Å": 2.16, "stretching_constant_eV_per_Å2": 10.7}], "P's_neighbours_in_the_pure_crystal": [{"to": "4 B", "distance_Å": 1.96, "stretching_constant_eV_per_Å2": 9.5}], "principal_stiffnesses_against_moving_that_atom_alone_eV_per_Å2": {"Sn": [19.9, 19.9, 19.9], "P in the pure crystal": [22.4, 22.4, 22.4]}}}, "agreement": "At 300 K, 1e20 of these defects per cm³ lower the mean conductivity by 68% in r²SCAN, 70% in HSE06 and 69% in PBEsol. So the methods agree closely on the added resistivity, whose largest value is 1.07 times the smallest. Beside that of the P that it replaces, the guest's mean stiffness is 10% lower in r²SCAN, 12% lower in HSE06 and 11% lower in PBEsol. In every method the change of mass alone scatters more than that of the bonds. The lowest resonance is at 4.5 THz in r²SCAN, 4.4 THz in HSE06 and 4.2 THz in PBEsol.", "structure": {"host": {"cell_in_Å": {"r²SCAN": {"a": 4.532}, "HSE06": {"a": 4.516}, "PBEsol": {"a": 4.521}}, "sites_in_r²SCAN": [["B", "4a", 0.0, 0.0, 0.0], ["P", "4c", 0.25, 0.25, 0.25]], "starting_structure": "a measured one from the Crystallography Open Database"}, "the_guest's_place_in_r²SCAN_as_fractions_of_the_cell": [0.25, 0.25, 0.25], "nearby_atoms_in_r²SCAN_in_Å_from_the_guest_with_x_along_a_and_y_in_the_plane_of_a_and_b": [["Sn", 0.0, 0.0, 0.0], ["B", -1.25, -1.25, -1.26], ["B", 1.26, -1.25, 1.25], ["B", -1.25, 1.26, 1.25], ["B", 1.26, 1.26, -1.26], ["P", 2.29, 2.29, -0.02], ["P", -2.29, -2.29, -0.02], ["P", -2.29, -0.02, -2.29], ["P", 0.02, 2.29, -2.29], ["P", 2.29, -0.02, 2.29], ["P", 0.02, -2.29, 2.29], ["P", 2.29, -2.29, 0.02], ["P", -0.02, -2.29, -2.29], ["P", 2.29, 0.02, -2.29], ["P", -2.29, 2.29, 0.02], ["P", -2.29, 0.02, 2.29], ["P", -0.02, 2.29, 2.29]]}, "notes": {"on all the methods": ["These values are for this defect alone, spread at random, with no clusters or precipitates. The higher concentrations may be far more than the crystal can dissolve.", "A charged defect comes with free carriers or with other defects that balance its charge, and their own scattering is left out, as is any heat that carriers conduct. For a shallow dopant, the free carriers can scatter more than the dopant does.", "Spin–orbit coupling is left out.", "In r²SCAN, the added resistivity at 1e20 per cm³ changes by 0.32% without the finest mesh of wavevectors, by relaxation times, and by under 0.1% if the second neighbours' own force constants come from the strain alone.", "The pure crystal's own force constants and scattering rates were calculated once beforehand, in 77 core-hours, which the runs below leave out.", "VASP prints its BRMIX warning once in a charged cell's first, rough run, since that starts from neutral atoms' density. That one is harmless."]}, "run_times": ["r²SCAN relaxation in VASP (64 atoms): 185 s on 32 vCPUs (AMD EPYC).", "r²SCAN relaxation in VASP, 2 runs (64 to 216 atoms): 23 to 788 s each on 16 vCPUs (AMD EPYC).", "r²SCAN force constants in VASP, 3 runs (64 to 216 atoms): 305 to 1,104 s each on 16 vCPUs (AMD EPYC).", "the change in the force constants, and the supercell's stability, 4 runs: 1 to 2 s each on 4 vCPUs (AMD EPYC, Intel Xeon).", "the T-matrix, and the Boltzmann equation in phono3py, 3 runs: 336 to 417 s each on 16 vCPUs (AMD EPYC).", "the scattering's phase shifts, for any resonances, 3 runs: 69 to 98 s each on 16 vCPUs (Intel Xeon).", "HSE06 relaxation in VASP (64 atoms): 163 s on 16 vCPUs (AMD EPYC).", "HSE06 force constants in VASP (64 atoms): 725 s on 16 vCPUs (AMD EPYC).", "PBEsol relaxation in VASP (64 atoms): 48 s on 16 vCPUs (AMD EPYC).", "PBEsol force constants in VASP (64 atoms): 118 s on 16 vCPUs (AMD EPYC)."]}